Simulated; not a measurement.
{"formula": "RhSbP", "space_group": "P2_1/c", "property": "point defect", "of": {"defect": "C on P's site"}, "method": {"name": "r²SCAN supercell at one k-point, searched from several starting structures in PBEsol, corrected for its size, and set against HSE06's band edges", "program": "VASP 6.6.1, with our DFT code for the band edges and the permittivity, and pydefect 0.10.1 for the correction", "known_error": "Twenty-four acceptors' levels were 0.26 eV from measured ones on average, and mostly too deep; formation energies were 0.5 eV off for Schottky and Frenkel pairs, nearly all in halides, and a like calculation of neutral oxygen vacancies was 0.8 eV off."}, "notes": ["Charges from +1 to −1 were calculated, in a supercell of 72 atoms whose images lie 11.5 Å apart. There, at one mean-value k-point, away from Γ, VASP relaxed ten defect structures with PBEsol, and then, with r²SCAN, the best at each charge that the defect held. A relaxation stops, often at its first step in the second functional, once it is predicted to gain under 4 meV more in the first or 8 meV in the second, and that gain is counted. One that runs out of steps may have up to 50 meV left. The size correction (after Kumagai and Oba) uses a static permittivity of 30 to 32 by axis.", "This method can miss carriers that trap themselves on low-spin Co in its oxides, so it may miss one on Rh here, and a shallow level may in truth be deep.", "Only the nearest neighbours are listed, so longer bonds may be left out."], "caution": "Some of these results are doubtful; see the notes after them.", "values": {"host_band_gap_eV": 0.73, "stable_charges": [0, -1], "transition_levels": [{"charges": "0/-1", "above_valence_band_eV": 0.01, "below_conduction_band_eV": 0.73, "kind": "shallow acceptor"}], "formation_energy_with_fermi_level_at_valence_band_top_eV": {"0": 3.75, "-1": 3.76}, "formation_energy_with_fermi_level_in_mid_gap_eV": 3.39, "growth_for_these_energies": {"favours_the_defect": "most", "chemical_potentials_from_elements_at_0_K_eV": {"C": 0.0, "P": -0.65}, "in_equilibrium_with": ["elemental C", "solid RhSb₂ from the Materials Project", "solid Rh₂P from the Materials Project"]}}, "structure": {"cell": {"a": 6.239, "b": 6.199, "c": 6.256, "beta": 113.52}, "sites": [["Rh", "4e", 0.2058, 0.0158, 0.2032], ["Sb", "4e", 0.3421, 0.6237, 0.1402], ["P", "4e", 0.1488, 0.1364, 0.8273]], "relaxed_in": "r²SCAN", "starting_structure": "a calculated one from the Alexandria database"}, "ground_state": {"method": "r²SCAN", "program": "our DFT code", "energy_above_hull_meV_per_atom": 0, "magnetic_order": "none"}, "notes_on_the_results": {"notes": ["Aligned by the mean electrostatic potential, HSE06's valence-band top lies 0.20 eV below r²SCAN's, and its conduction-band bottom 0.03 eV below r²SCAN's, whose gap is 0.56 eV with the supercell's settings. These values leave out spin–orbit coupling, which narrows the ground state's gap by 0.04 eV. Unless it is said below, a deep level stays put while those edges move, so its depth changes by that edge's shift.", "The level (0/−1) is shallow: no deeper state of its hole was found by a search that began in PBEsol, and a hydrogen-like model with a calculated band mass of 0.33 free-electron masses binds it by under 0.01 eV.", "At a charge of −1, it has 3 Rh at 2.19 to 2.27 Å and 1 Sb at 2.30 Å, where P had 3 Rh at 2.35 Å and 1 Sb at 2.56 Å.", "With the Fermi level at the valence-band top, the formation energy is 5.04 eV at a charge of +1. By these runs that charge is never stable, and in a larger cell the defect may not keep it.", "The remaining notes are on the crystal's structure and ground state.", "Without spin–orbit coupling, a narrow gap in r²SCAN of a compound of Sb, Te, Hg or Tl can be too wide as well as too narrow."]}, "run_times": {"this_property": ["Our DFT code, r²SCAN single point (12 atoms, 48 k-points): 12 s on 4 vCPUs (AMD EPYC).", "Our DFT code, HSE06 single point with band energies (12 atoms, 72 k-points, bands at 8 k-points): 3.5 min on 16 vCPUs (AMD EPYC).", "Our DFT code, r²SCAN single point with band energies (12 atoms, 96 k-points, bands at 4 k-points): 10 s on 4 vCPUs (AMD EPYC).", "Our DFT code, r²SCAN DFPT Γ-point phonons, permittivity and Born charges with their ground state (12 atoms, 180 k-points, 900-point k-mesh for the density and further k-points of its own for the field's response): 3.4 min on 16 vCPUs (AMD EPYC).", "pydefect, finite-size charge corrections, 9 runs: 2 to 3 s each on 4 vCPUs (AMD EPYC), summing to 20 s.", "Its runs, timed or not, include those on the perfect crystal, and any on an element, but not those behind its hull of competing phases."]}}